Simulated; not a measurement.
{"material": "amorphous SiO₂/largely crystalline HfO₂ with an oxide layer of 50% Ra and 50% Zr, at 10.9×10¹⁴ cations/cm²", "family": "thinner and thicker dipole layers between amorphous silica and largely crystalline hafnia", "design": {"dopant": "Ra", "codopant": "Zr", "share": 50, "cations": 12}, "added_cations_1e14_per_cm2": {"Ra": 5.44, "Zr": 5.44}, "method": "Learned potentials made this structure. NEP89 quenched the two films, and PET-MAD relaxed them, and then, with every mass set to 25 u, melted the middle of the stack at 5000 K, held it at 3200 K for 4.5 ps, cooled it to 1400 K in 9 ps and then to 100 K, and relaxed it. r²SCAN at 500 eV (PAW, Γ point, dipole correction) then relaxed it for up to 12 steps, towards 0.12 eV/Å. Atoms tagged 0 stayed where the potentials put them, and those tagged 2 moved as one body. The undoped stacks' and crystalline oxides' values were calculated beforehand in the DFT code, with the same PAW files. A threshold shift is the vacuum step of a blank, which is the same stack with a layer of HfO₂, less this stack's. The blank's layer has as many cations as this one. What HSE06 adds to the blank is taken from a blank with eight. No cell was tested for whether bonds still join the silica to the hafnia.", "check_against_measurements": "At this dose the method failed its check. With La, Al and Y, mean shifts from the blank were 0.37 V off, where predicting no shift gives 0.29, though the three came out in the measured order. From the stack with no layer, which wasn't the check's zero, they were 0.20 V off. The measured values were interpolated or scaled from other doses, and the other elements and quantities are unchecked at this one. No measured shift was compared for Ra. No measured shift was compared for Zr.", "limits": "There is no silicon channel, gate metal or fixed charge, and the layer was put at the interface by hand. The potentials have no explicit long-range electrostatics. PET-MAD's energies favour large dipoles more than r²SCAN's do, so it probably exaggerates differences between layers. The slab's free faces can set its gap. The melt's height is fixed by an assumed volume for each oxide, which the added thickness mostly repeats.", "note": "This is one small glass. Its step scatters from glass to glass by 0.6 to 1.2 V, depending on the layer, so only the mean of many is a prediction. A state's shares are as the DFT code divides it among the atoms, and another division would give other shares.", "zero_of_the_shifts": "The blank only adds HfO₂ to HfO₂, which should shift nothing, yet its vacuum step lies 0.41 ± 0.05 V from that of the stack with no layer, for an unknown cause. So the zero of these shifts is unsure by about that much, and those from the blank were mostly more negative than the measured ones.", "threshold_shift_of_all_cells_V": {"mean": -0.946, "standard_error": 0.072, "cells": 127, "mean_from_the_stack_with_no_layer": -0.534}, "r2SCAN": {"vacuum_step_hafnia_less_silica_eV": -1.187, "slab_gap_eV": 3.944, "highest_filled_state_shares": {"O": 0.95, "Si": 0.0, "Hf": 0.05, "Zr": 0.0, "Ra": 0.01}, "lowest_empty_state_shares": {"O": 0.41, "Si": 0.03, "Hf": 0.02, "Zr": 0.46, "Ra": 0.09}, "threshold_shift_V": -0.805, "largest_force_left_eV_per_angstrom": 0.172, "dopants": {"Ra": {"effective_coordination_number": 6.3, "oxygen_bond_angstrom": 2.777, "share_of_its_oxygens_on_Si": 0.3, "share_of_its_oxygens_on_Hf": 0.57}, "Zr": {"effective_coordination_number": 5.16, "oxygen_bond_angstrom": 2.085, "share_of_its_oxygens_on_Si": 0.59, "share_of_its_oxygens_on_Hf": 0.22}}, "Si_O_Si_bridges": 40, "oxygens_on_one_Si": 16, "O_O_bonds": 0}, "structure_from_the_learned_potentials": {"cell_angstrom": [10.5, 10.5, 32.0], "elements": "O O Si O Si Si Si O O O O Si O O O O O O O Si O Si O Si O Si Si O O Si O Si O O O O O Si O O Si O Si Si O O Si O O O O Si Si O O O Si O Si O O O O O O O O Si O Si Si O Hf O O Hf O Hf O O Hf O Hf O O O O O Hf Hf O O Hf O O O O Hf O O Hf O O O O O O O Hf Hf O O O O Hf O Hf O Hf Hf O O Hf Hf Hf O O Hf O O Hf O Hf O O O O Hf O Hf O O O O Zr O O O Ra Zr Zr O O Zr Ra O O O O O Ra O Ra O O O O Zr Ra O O Ra Zr O", "tags": "011100011011011010010101011011011011110001000101111110110001100010011101221111111222212112211211212112111122122121222221122211212222211122112121111111111111111111111111111111", "positions_angstrom": [[1.367, 3.552, 9.325], [2.8, 4.452, 15.323], [6.978, 4.702, 9.823], [4.897, 1.227, 15.226], [2.68, 0.043, 7.53], [1.785, 3.06, 7.829], [7.221, 2.867, 6.214], [6.452, 7.05, 13.182], [8.915, 9.341, 11.3], [1.906, 1.447, 7.762], [7.349, 1.04, 11.293], [5.94, 5.52, 12.736], [5.672, 4.278, 8.917], [10.36, 2.579, 15.894], [9.235, 6.455, 13.652], [3.459, 10.0, 8.876], [1.903, 1.112, 11.29], [0.466, 3.497, 6.904], [2.461, 7.602, 8.855], [3.494, 0.328, 15.334], [6.526, 1.433, 5.812], [4.768, 9.502, 11.99], [8.234, 2.994, 7.566], [7.511, 9.994, 10.847], [9.153, 5.465, 6.836], [3.398, 5.702, 14.43], [0.558, 1.801, 11.846], [6.089, 9.77, 7.046], [0.807, 9.366, 12.326], [3.301, 1.738, 11.913], [8.081, 5.749, 9.154], [10.418, 8.772, 11.088], [0.932, 3.43, 11.828], [5.876, 3.805, 6.426], [2.588, 10.34, 14.061], [4.139, 6.76, 15.396], [6.254, 5.308, 11.188], [2.123, 3.904, 10.698], [10.291, 7.312, 8.149], [7.688, 7.738, 7.624], [4.943, 3.433, 7.737], [6.289, 9.239, 11.55], [8.811, 6.591, 7.957], [9.366, 3.856, 6.684], [3.839, 0.305, 6.382], [3.823, 8.576, 11.031], [5.399, 0.698, 6.779], [2.121, 5.437, 11.095], [8.38, 10.336, 19.233], [2.058, 6.363, 13.721], [4.693, 9.033, 13.526], [7.718, 6.425, 14.09], [8.339, 2.304, 11.39], [5.242, 8.067, 8.836], [7.843, 3.456, 10.386], [8.591, 4.899, 16.333], [3.756, 8.474, 9.408], [8.5, 3.417, 5.294], [6.584, 8.789, 8.214], [3.496, 3.056, 10.934], [4.448, 5.216, 13.248], [1.533, 9.385, 7.233], [3.312, 3.668, 7.527], [7.314, 9.8, 9.263], [8.609, 2.857, 12.875], [0.505, 9.265, 9.626], [5.182, 1.82, 7.969], [1.008, 10.111, 13.731], [9.779, 1.634, 10.917], [6.411, 0.91, 15.822], [1.046, 8.33, 8.412], [10.471, 7.17, 11.286], [8.417, 9.624, 25.172], [4.919, 0.559, 26.699], [2.873, 3.903, 20.847], [1.364, 10.481, 21.217], [1.323, 9.299, 22.945], [6.574, 9.702, 18.695], [8.355, 9.365, 23.01], [4.962, 9.39, 23.032], [10.195, 2.613, 22.577], [10.164, 5.492, 24.89], [1.412, 4.373, 25.176], [3.167, 0.236, 24.887], [3.165, 5.483, 24.881], [10.016, 9.117, 21.096], [10.167, 0.241, 24.879], [6.624, 1.197, 20.966], [1.456, 5.304, 21.442], [6.667, 6.959, 26.272], [1.415, 0.558, 26.7], [5.01, 6.912, 22.458], [4.828, 0.08, 21.342], [1.412, 3.0, 26.65], [1.443, 4.059, 23.049], [7.115, 3.9, 20.903], [4.912, 3.001, 26.654], [8.642, 5.232, 21.28], [3.164, 2.957, 24.694], [6.56, 9.06, 20.821], [6.632, 2.725, 22.558], [8.414, 5.812, 26.706], [3.162, 9.246, 21.134], [1.43, 1.517, 22.715], [10.342, 6.568, 20.992], [6.23, 4.876, 18.001], [10.165, 8.214, 24.693], [6.666, 8.213, 24.689], [6.61, 8.066, 22.636], [10.166, 6.962, 26.278], [4.916, 5.81, 26.695], [1.41, 6.736, 22.959], [10.167, 2.965, 24.692], [8.482, 4.124, 23.052], [3.167, 6.956, 26.268], [3.166, 8.209, 24.685], [10.167, 1.708, 26.274], [6.668, 0.24, 24.882], [6.667, 1.706, 26.277], [3.161, 2.712, 22.519], [8.413, 1.594, 22.753], [8.417, 0.558, 26.7], [1.416, 9.623, 25.171], [3.166, 1.706, 26.278], [10.174, 7.88, 22.666], [4.94, 4.021, 22.926], [8.415, 8.253, 26.645], [3.159, 7.843, 22.57], [4.915, 8.251, 26.643], [8.418, 3.0, 26.647], [4.915, 4.368, 25.175], [6.667, 5.488, 24.884], [8.416, 4.375, 25.177], [4.86, 1.56, 22.723], [4.785, 10.353, 19.254], [8.248, 6.837, 22.454], [1.418, 8.252, 26.644], [4.917, 9.622, 25.171], [2.826, 6.657, 20.866], [8.425, 0.115, 21.307], [1.418, 5.811, 26.701], [10.254, 4.005, 21.023], [6.661, 2.961, 24.696], [7.517, 2.055, 15.489], [8.848, 3.49, 14.802], [3.991, 9.524, 16.18], [0.227, 4.328, 14.102], [4.422, 0.597, 11.852], [5.022, 5.358, 20.408], [7.453, 6.331, 17.525], [5.483, 8.329, 15.146], [6.105, 7.971, 17.802], [2.448, 1.358, 16.128], [1.604, 2.919, 14.765], [7.972, 3.01, 18.464], [0.448, 1.229, 13.419], [1.076, 9.647, 19.178], [3.096, 1.238, 20.848], [0.297, 9.418, 14.973], [8.297, 6.047, 19.414], [0.286, 6.748, 15.882], [7.09, 4.876, 13.819], [3.238, 8.174, 18.518], [6.381, 0.919, 17.481], [10.15, 1.199, 20.94], [1.031, 6.867, 18.407], [6.807, 9.894, 15.439], [0.642, 5.716, 12.452], [10.153, 0.215, 17.055], [2.977, 2.366, 13.376], [9.041, 7.967, 17.659], [3.671, 2.106, 18.394], [10.175, 7.896, 19.281], [7.28, 7.111, 15.496]]}, "structure_after_r2SCAN": {"cell_angstrom": [10.5, 10.5, 32.0], "elements": "O O Si O Si Si Si O O O O Si O O O O O O O Si O Si O Si O Si Si O O Si O Si O O O O O Si O O Si O Si Si O O Si O O O O Si Si O O O Si O Si O O O O O O O O Si O Si Si O Hf O O Hf O Hf O O Hf O Hf O O O O O Hf Hf O O Hf O O O O Hf O O Hf O O O O O O O Hf Hf O O O O Hf O Hf O Hf Hf O O Hf Hf Hf O O Hf O O Hf O Hf O O O O Hf O Hf O O O O Zr O O O Ra Zr Zr O O Zr Ra O O O O O Ra O Ra O O O O Zr Ra O O Ra Zr O", "tags": "011100011011011010010101011011011011110001000101111110110001100010011101221111111222212112211211212112111122122121222221122211212222211122112121111111111111111111111111111111", "positions_angstrom": [[1.367, 3.552, 9.325], [2.725, 4.602, 15.194], [6.987, 4.685, 9.806], [4.868, 1.361, 14.945], [2.68, 0.043, 7.53], [1.785, 3.06, 7.829], [7.221, 2.867, 6.214], [6.587, 7.131, 12.809], [8.91, 9.416, 11.307], [1.906, 1.447, 7.762], [7.346, 1.093, 11.26], [5.982, 5.619, 12.667], [5.672, 4.278, 8.917], [10.289, 2.743, 15.725], [9.25, 6.739, 13.636], [3.459, 10.0, 8.876], [1.911, 1.127, 11.216], [0.466, 3.497, 6.904], [2.461, 7.602, 8.855], [3.428, 0.565, 15.183], [6.526, 1.433, 5.812], [4.776, 9.526, 12.017], [8.234, 2.994, 7.566], [7.504, 10.046, 10.838], [9.153, 5.465, 6.836], [3.378, 5.866, 14.369], [0.57, 1.806, 11.79], [6.089, 9.77, 7.046], [0.822, 9.355, 12.272], [3.299, 1.759, 11.861], [8.081, 5.749, 9.154], [10.384, 8.799, 11.069], [0.951, 3.432, 11.838], [5.876, 3.805, 6.426], [2.615, 10.411, 13.925], [4.032, 6.925, 15.409], [6.216, 5.186, 11.158], [2.12, 3.932, 10.699], [10.291, 7.312, 8.149], [7.688, 7.738, 7.624], [4.943, 3.433, 7.737], [6.28, 9.312, 11.527], [8.811, 6.591, 7.957], [9.366, 3.856, 6.684], [3.839, 0.305, 6.382], [3.839, 8.59, 11.039], [5.399, 0.698, 6.779], [2.108, 5.466, 11.08], [7.936, 10.75, 18.927], [2.076, 6.553, 13.625], [4.814, 9.1, 13.577], [7.702, 6.69, 13.933], [8.349, 2.344, 11.368], [5.242, 8.067, 8.836], [7.9, 3.462, 10.308], [8.508, 5.123, 16.243], [3.756, 8.474, 9.408], [8.5, 3.417, 5.294], [6.584, 8.789, 8.214], [3.501, 3.079, 10.88], [4.492, 5.408, 13.247], [1.533, 9.385, 7.233], [3.312, 3.668, 7.527], [7.314, 9.8, 9.263], [8.565, 2.926, 12.842], [0.505, 9.265, 9.626], [5.182, 1.82, 7.969], [1.034, 10.136, 13.66], [9.78, 1.677, 10.879], [6.214, 1.292, 15.873], [1.046, 8.33, 8.412], [10.377, 7.194, 11.178], [8.047, 9.893, 24.949], [4.549, 0.828, 26.476], [2.525, 4.176, 20.6], [1.002, 10.754, 20.966], [0.906, 9.6, 22.699], [6.188, 10.098, 18.299], [7.986, 9.674, 22.815], [4.606, 9.679, 22.814], [9.824, 2.879, 22.337], [9.794, 5.761, 24.667], [1.042, 4.642, 24.953], [2.797, 0.505, 24.664], [2.795, 5.752, 24.658], [9.53, 9.349, 20.855], [9.797, 0.51, 24.656], [6.237, 1.532, 20.752], [1.119, 5.598, 21.19], [6.296, 7.228, 26.049], [1.044, 0.827, 26.477], [4.694, 7.201, 22.202], [4.461, 0.357, 21.098], [1.042, 3.269, 26.427], [1.075, 4.352, 22.811], [6.75, 4.209, 20.71], [4.541, 3.27, 26.431], [8.268, 5.517, 21.128], [2.794, 3.226, 24.471], [6.266, 9.414, 20.612], [6.236, 3.013, 22.326], [8.044, 6.081, 26.483], [2.804, 9.518, 20.934], [1.056, 1.805, 22.482], [9.956, 6.805, 20.906], [6.034, 5.114, 17.76], [9.795, 8.484, 24.47], [6.295, 8.482, 24.466], [6.259, 8.38, 22.401], [9.796, 7.231, 26.055], [4.546, 6.079, 26.472], [1.08, 7.027, 22.75], [9.797, 3.234, 24.469], [8.139, 4.397, 22.855], [2.796, 7.226, 26.046], [2.796, 8.478, 24.462], [9.797, 1.977, 26.051], [6.297, 0.509, 24.659], [6.297, 1.975, 26.054], [2.784, 2.997, 22.269], [8.037, 1.876, 22.504], [8.047, 0.827, 26.477], [1.046, 9.892, 24.948], [2.796, 1.975, 26.055], [9.809, 8.174, 22.459], [4.567, 4.295, 22.72], [8.045, 8.522, 26.422], [2.842, 8.091, 22.339], [4.545, 8.52, 26.42], [8.048, 3.269, 26.424], [4.545, 4.638, 24.952], [6.297, 5.757, 24.661], [8.046, 4.644, 24.954], [4.472, 1.836, 22.489], [4.435, 10.607, 19.029], [7.86, 7.119, 22.293], [1.048, 8.521, 26.421], [4.547, 9.892, 24.948], [2.522, 6.928, 20.687], [8.013, 0.382, 21.058], [1.048, 6.08, 26.478], [9.854, 4.258, 20.775], [6.291, 3.23, 24.474], [7.462, 2.233, 15.482], [8.777, 3.705, 14.745], [3.844, 9.825, 16.16], [0.138, 4.539, 13.995], [4.416, 0.616, 11.826], [4.715, 5.683, 20.089], [7.276, 6.523, 17.337], [5.295, 8.524, 15.395], [5.819, 8.186, 17.57], [2.392, 1.604, 15.922], [1.524, 3.063, 14.607], [7.854, 3.193, 18.449], [0.434, 1.229, 13.348], [0.668, 9.809, 19.008], [2.717, 1.502, 20.625], [0.373, 9.439, 14.913], [7.98, 6.444, 19.277], [0.296, 6.796, 15.876], [7.121, 5.07, 13.8], [2.85, 8.477, 18.402], [5.867, 1.604, 17.446], [9.775, 1.456, 20.711], [0.712, 6.87, 18.508], [6.644, 10.204, 16.054], [0.639, 5.862, 12.427], [9.619, 0.269, 16.683], [2.96, 2.42, 13.302], [8.905, 8.134, 17.388], [3.434, 2.539, 18.248], [9.821, 8.045, 19.13], [7.11, 7.378, 15.29]]}, "run_times": ["melt and quench of 2 cells with the learned potential PET-MAD, 64 runs (174 atoms): 2,303 to 6,166 s each on 4 vCPUs (AMD EPYC, Intel Xeon).", "r²SCAN relaxation, 127 runs (174 atoms): 258 to 2,136 s each on 16 vCPUs (AMD EPYC, Intel Xeon).", "HSE06 single point, 4 runs (174 atoms): 678 to 1,135 s each on 16 vCPUs (AMD EPYC)."]}